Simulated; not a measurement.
{"formula": "Mn5OF11", "space_group": "P1", "property": "Bader charges", "method": {"name": "r²SCAN+U (U = 1.7 eV on Mn), with Bader's analysis of the density", "program": "our DFT code", "known_error": "In our tests on over 100 crystals, our DFT code's and VASP's mean charges of an element differed by 0.01 e in the median, and by about 0.3 e at most, in perchlorates, where our DFT code's match a calculation with all the electrons."}, "notes": ["Sites are numbered by element in the order of the structure's list, and are given only where an element's atoms differ by 0.05 e or more.", "A Bader charge is not an oxidation state: in a salt it's usually smaller, and in an alloy it also counts how the atoms share the space.", "Our own script averages the atoms' charges, and gives any maximum of the density on a bond between two like atoms of a non-metal or metalloid to those atoms.", "The remaining notes are on the crystal's structure and ground state.", "In our tests on five chlorides and bromides, the gap in r²SCAN with a U was up to 1.5 eV too narrow. We have tested no fluoride, whose gap may be several eV too narrow.", "r²SCAN+U can choose the wrong magnetic order, or give one to a crystal that really has none."], "caution": "The crystal's structure or ground state is in some doubt; see the notes after the results.", "structure": {"cell": {"a": 5.164, "b": 5.654, "c": 9.127, "alpha": 73.03, "beta": 89.53, "gamma": 64.33}, "sites": [["Mn", "1a", 0, 0, 0], ["Mn", "1a", -0.0021, 0.9557, 0.3659], ["Mn", "1a", 0.2903, 0.4325, 0.0861], ["Mn", "1a", 0.5174, 0.9143, 0.8202], ["Mn", "1a", 0.7289, 0.4563, 0.5807], ["O", "1a", 0.3752, 0.7366, 0.0128], ["F", "1a", -0.0192, 0.7602, 0.1903], ["F", "1a", 0.0573, 0.1987, 0.8057], ["F", "1a", 0.1046, 0.1922, 0.1423], ["F", "1a", 0.4184, 0.7095, 0.3999], ["F", "1a", 0.5067, 0.662, 0.7049], ["F", "1a", 0.5837, 0.1876, 0.9572], ["F", "1a", 0.5857, 0.1923, 0.6507], ["F", "1a", 0.5841, 0.2267, 0.2551], ["F", "1a", 0.9129, 0.684, 0.5366], ["F", "1a", 0.9516, 0.6728, 0.9218], ["F", "1a", 0.9838, 0.2261, 0.479]], "relaxed_in": "r²SCAN+U (U = 1.7 eV on Mn)", "starting_structure": "a calculated one from the Materials Project"}, "values": {"mean_charges_e": {"Mn": 1.87, "O": -1.08, "F": -0.75}, "charges_of_unlike_sites_e": {"Mn1": 1.92, "Mn2": 1.75, "Mn3": 1.92, "Mn4": 1.72, "Mn5": 2.04}, "mean_basin_volumes_Å3": {"Mn": 8.9, "O": 14.7, "F": 15.1}}, "ground_state": {"method": "r²SCAN+U", "program": "our DFT code", "energy_above_hull_meV_per_atom": 63, "magnetic_order": "ferromagnetic", "kind_of_order_is_decided_in_this_method": false}, "notes_on_the_results": {"notes": ["The remaining notes are on the crystal's structure and ground state.", "Learned potentials relaxed some other structures of this formula and put them higher, and DFT didn't calculate them, so one may still be lower.", "The magnetic order is undecided, since the lowest states are too close to rank with confidence."]}, "run_times": {"this_property": ["Our DFT code, r²SCAN+U single point with Bader charges (17 atoms, 168 k-points, spin-polarised): 88 s on 16 vCPUs (AMD EPYC)."]}}